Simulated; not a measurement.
{"material": "amorphous SiO₂/largely crystalline HfO₂ with an oxide layer of 50% In and 50% Th", "family": "dipole layers between amorphous silica and largely crystalline hafnia", "design": {"dopant": "Th", "codopant": "In", "share": 50}, "added_cations_1e14_per_cm2": {"In": 3.63, "Th": 3.63}, "method": "Learned potentials made this structure. NEP89 quenched the two films, and PET-MAD relaxed them, and then, with every mass set to 25 u, melted the middle of the stack at 5000 K, held it at 3200 K for 4.5 ps, cooled it to 1400 K in 9 ps and then to 100 K, and relaxed it. r²SCAN at 500 eV (PAW, Γ point, dipole correction) then relaxed it for up to 12 steps, towards 0.12 eV/Å. Atoms tagged 0 stayed where the potentials put them, and those tagged 2 moved as one body. The undoped stacks' and crystalline oxides' values were calculated beforehand in the DFT code, with the same PAW files. A threshold shift is the vacuum step of a blank, which is the same stack with a layer of HfO₂, less this stack's.", "check_against_measurements": "This method missed its check: for six elements, differences between mean shifts were 0.32 V off, where 0.25 was allowed and predicting no change gives 0.44. That supports a large change's direction, and not its size. The other quantities are unchecked. No measured shift was compared for In. No measured shift was compared for Th.", "limits": "There is no silicon channel, gate metal or fixed charge, and the layer was put at the interface by hand. The potentials have no explicit long-range electrostatics. PET-MAD's energies favour large dipoles more than r²SCAN's do, so it probably exaggerates differences between layers. The slab's free faces can set its gap. The melt's height is fixed by an assumed volume for each oxide, which the added thickness mostly repeats.", "note": "This is one small glass. Its step scatters from glass to glass by 0.6 to 1.2 V, depending on the layer, so only the mean of many is a prediction. A state's shares are as the DFT code divides it among the atoms, and another division would give other shares.", "zero_of_the_shifts": "The blank only adds HfO₂ to HfO₂, which should shift nothing, yet its vacuum step lies 0.26 ± 0.05 V from that of the stack with no layer, for an unknown cause. So the zero of these shifts is unsure by about that much, and those from the blank were mostly more negative than the measured ones. This layer's mean shift is negative from the blank and positive from the stack with no layer, so the calculation doesn't show which way it moves a threshold.", "threshold_shift_of_all_cells_V": {"mean": -0.2, "standard_error": 0.065, "cells": 126, "mean_from_the_stack_with_no_layer": 0.063}, "r2SCAN": {"vacuum_step_hafnia_less_silica_eV": -2.583, "slab_gap_eV": 3.542, "highest_filled_state_shares": {"Si": 0.03, "O": 0.95, "Hf": 0.0, "In": 0.01, "Th": 0.0}, "lowest_empty_state_shares": {"Si": 0.0, "O": 0.4, "Hf": 0.58, "In": 0.01, "Th": 0.0}, "threshold_shift_V": 1.179, "largest_force_left_eV_per_angstrom": 0.097, "dopants": {"In": {"effective_coordination_number": 4.76, "oxygen_bond_angstrom": 2.138, "share_of_its_oxygens_on_Si": 0.33, "share_of_its_oxygens_on_Hf": 0.4}, "Th": {"effective_coordination_number": 5.03, "oxygen_bond_angstrom": 2.297, "share_of_its_oxygens_on_Si": 0.33, "share_of_its_oxygens_on_Hf": 0.39}}, "Si_O_Si_bridges": 42, "oxygens_on_one_Si": 12, "O_O_bonds": 0}, "structure_from_the_learned_potentials": {"cell_angstrom": [10.5, 10.5, 29.0], "elements": "Si O Si O O Si Si O Si O O O O Si O Si O O O O Si O Si O O Si Si Si O O O O Si O O Si O O O Si O O O Si O Si O O O O O O O Si Si O O O O O O O Si Si Si O Si O O Si O O O Hf O O O Hf Hf O Hf O O O O O O O O O O Hf O O O Hf O O O Hf O O O O O Hf O O O Hf O Hf O Hf Hf O Hf O O O O O Hf Hf O Hf Hf O O O Hf O Hf Hf O O Hf O O O Hf O Hf Hf O In O In O O O Th O Th O O O Th Th O O O O In In O", "tags": "0000110001101111111110100001111010101101010011010100110011100000000011001221112122121221222111111121221122212212212212111222111122122112212221111111111111111111111111", "positions_angstrom": [[4.75, 7.036, 8.59], [2.42, 5.132, 5.845], [0.911, 1.338, 6.11], [9.968, 1.146, 5.34], [8.235, 1.489, 12.096], [7.363, 5.662, 9.322], [4.015, 5.354, 6.222], [6.361, 6.863, 8.8], [9.177, 10.267, 5.774], [10.13, 8.362, 9.553], [5.899, 0.349, 11.796], [8.077, 5.046, 7.943], [2.336, 5.012, 13.42], [4.407, 0.372, 11.048], [6.557, 4.721, 10.443], [9.466, 8.964, 13.586], [2.784, 7.037, 11.978], [0.287, 6.212, 11.695], [4.582, 0.778, 9.492], [2.134, 8.548, 9.654], [1.433, 4.697, 9.339], [4.184, 5.686, 7.831], [3.167, 8.057, 10.799], [8.884, 2.545, 8.055], [4.571, 6.675, 5.434], [6.017, 2.934, 6.197], [1.333, 4.062, 6.438], [7.402, 0.61, 11.072], [8.083, 9.798, 13.787], [4.243, 4.692, 19.303], [6.692, 6.316, 12.631], [9.097, 10.41, 7.414], [2.985, 5.375, 11.969], [2.568, 8.235, 5.453], [3.894, 9.377, 11.329], [8.727, 3.839, 7.082], [7.962, 9.623, 10.721], [7.064, 1.312, 9.652], [7.56, 3.459, 5.993], [9.724, 5.24, 11.004], [10.188, 4.301, 6.445], [3.46, 1.322, 11.924], [1.618, 2.688, 5.604], [0.97, 7.788, 8.806], [1.273, 6.232, 8.847], [9.583, 9.519, 10.53], [4.386, 8.223, 7.53], [10.093, 9.246, 12.068], [6.209, 0.022, 7.449], [9.893, 0.503, 9.801], [0.701, 8.116, 7.271], [10.209, 9.089, 5.253], [2.486, 4.664, 10.576], [3.088, 1.19, 13.52], [6.171, 10.5, 5.819], [0.667, 1.459, 7.709], [8.636, 6.136, 10.192], [4.519, 4.897, 12.088], [4.255, 7.149, 10.064], [5.818, 1.536, 5.358], [7.659, 10.104, 5.243], [1.819, 3.884, 7.96], [4.148, 8.184, 5.908], [5.887, 1.155, 8.559], [1.2, 8.951, 5.967], [4.926, 4.071, 5.805], [9.696, 1.158, 8.299], [5.078, 9.391, 5.318], [10.483, 4.246, 9.915], [6.142, 4.925, 12.051], [1.77, 10.483, 5.979], [5.759, 2.565, 7.768], [1.322, 9.514, 18.081], [4.238, 2.625, 23.332], [0.238, 9.629, 21.744], [6.72, 4.375, 20.067], [0.093, 9.536, 14.615], [5.529, 9.571, 19.563], [6.904, 7.875, 22.23], [10.396, 4.187, 14.767], [4.24, 6.124, 23.331], [3.095, 0.876, 23.754], [5.07, 5.585, 15.197], [5.537, 7.874, 23.702], [2.128, 0.714, 16.287], [0.24, 6.127, 21.744], [5.488, 9.628, 21.746], [1.381, 4.307, 20.066], [0.285, 4.375, 23.699], [8.014, 2.625, 21.941], [8.016, 6.126, 21.939], [2.559, 4.198, 18.348], [3.803, 10.008, 18.706], [3.164, 8.083, 16.504], [2.857, 4.131, 16.316], [5.565, 6.128, 19.675], [1.71, 1.917, 13.787], [8.961, 2.822, 17.965], [8.344, 4.376, 23.752], [8.011, 4.594, 17.862], [5.485, 2.627, 21.745], [3.096, 7.876, 23.753], [9.139, 7.379, 13.99], [1.772, 6.126, 18.23], [0.235, 2.624, 21.741], [9.489, 2.624, 23.328], [3.093, 4.376, 23.757], [1.146, 2.665, 18.0], [5.535, 4.374, 23.701], [9.492, 9.625, 23.332], [6.26, 0.96, 19.958], [9.489, 6.124, 23.329], [0.288, 0.877, 23.701], [0.099, 6.134, 19.579], [1.653, 4.376, 22.228], [2.766, 9.626, 21.942], [2.385, 0.852, 18.247], [5.488, 6.125, 21.744], [9.393, 7.857, 19.915], [6.77, 7.902, 20.112], [1.363, 0.861, 20.046], [8.346, 0.878, 23.756], [4.24, 9.626, 23.331], [6.903, 0.876, 22.23], [9.103, 4.334, 12.2], [10.457, 9.624, 19.602], [8.059, 7.875, 18.402], [3.709, 2.346, 18.654], [2.763, 2.626, 21.943], [2.767, 6.125, 21.942], [5.484, 2.8, 19.505], [5.536, 0.877, 23.703], [1.652, 0.875, 22.227], [1.899, 9.307, 15.326], [4.319, 7.68, 19.492], [8.015, 9.626, 21.948], [1.654, 7.876, 22.228], [6.708, 6.26, 18.047], [8.346, 7.873, 23.756], [0.287, 7.877, 23.7], [6.902, 4.376, 22.228], [9.375, 4.504, 19.696], [2.679, 8.025, 18.423], [10.299, 2.677, 19.596], [4.403, 1.726, 14.356], [1.138, 2.671, 15.605], [6.919, 1.458, 15.364], [3.094, 6.072, 15.208], [6.259, 8.322, 15.177], [9.295, 6.265, 17.877], [6.298, 3.18, 17.703], [5.98, 10.134, 14.24], [6.727, 9.473, 17.998], [8.381, 0.82, 17.145], [6.538, 3.761, 13.226], [9.308, 9.329, 17.786], [9.361, 0.839, 19.492], [8.749, 2.869, 13.775], [5.483, 3.454, 15.394], [1.412, 7.898, 20.11], [1.53, 7.298, 14.786], [7.639, 4.671, 15.796], [3.18, 10.067, 13.974], [0.297, 5.962, 13.718], [7.115, 6.527, 14.598], [9.715, 1.656, 15.636]]}, "structure_after_r2SCAN": {"cell_angstrom": [10.5, 10.5, 29.0], "elements": "Si O Si O O Si Si O Si O O O O Si O Si O O O O Si O Si O O Si Si Si O O O O Si O O Si O O O Si O O O Si O Si O O O O O O O Si Si O O O O O O O Si Si Si O Si O O Si O O O Hf O O O Hf Hf O Hf O O O O O O O O O O Hf O O O Hf O O O Hf O O O O O Hf O O O Hf O Hf O Hf Hf O Hf O O O O O Hf Hf O Hf Hf O O O Hf O Hf Hf O O Hf O O O Hf O Hf Hf O In O In O O O Th O Th O O O Th Th O O O O In In O", "tags": "0000110001101111111110100001111010101101010011010100110011100000000011001221112122121221222111111121221122212212212212111222111122122112212221111111111111111111111111", "positions_angstrom": [[4.75, 7.036, 8.59], [2.42, 5.132, 5.845], [0.911, 1.338, 6.11], [9.968, 1.146, 5.34], [8.227, 1.556, 12.001], [7.356, 5.676, 9.275], [4.015, 5.354, 6.222], [6.361, 6.863, 8.8], [9.177, 10.267, 5.774], [10.126, 8.38, 9.544], [5.84, 0.446, 11.749], [8.077, 5.046, 7.943], [2.23, 5.118, 13.366], [4.358, 0.409, 10.969], [6.521, 4.698, 10.329], [9.302, 9.154, 13.504], [2.796, 7.094, 11.984], [0.288, 6.354, 11.584], [4.558, 0.738, 9.414], [2.128, 8.567, 9.65], [1.411, 4.71, 9.306], [4.184, 5.686, 7.831], [3.171, 8.096, 10.785], [8.884, 2.545, 8.055], [4.571, 6.675, 5.434], [6.017, 2.934, 6.197], [1.333, 4.062, 6.438], [7.368, 0.637, 11.045], [7.903, 9.961, 13.666], [4.257, 5.096, 18.867], [6.602, 6.426, 12.361], [9.097, 10.41, 7.414], [2.915, 5.423, 11.924], [2.568, 8.235, 5.453], [3.907, 9.408, 11.327], [8.727, 3.839, 7.082], [7.908, 9.646, 10.675], [7.054, 1.347, 9.636], [7.56, 3.459, 5.993], [9.719, 5.373, 10.916], [10.188, 4.301, 6.445], [3.352, 1.406, 11.706], [1.618, 2.688, 5.604], [0.97, 7.788, 8.806], [1.286, 6.242, 8.815], [9.538, 9.545, 10.481], [4.386, 8.223, 7.53], [10.02, 9.35, 12.032], [6.209, 0.022, 7.449], [9.875, 0.525, 9.798], [0.701, 8.116, 7.271], [10.209, 9.089, 5.253], [2.437, 4.682, 10.557], [2.898, 1.384, 13.283], [6.171, 10.5, 5.819], [0.667, 1.459, 7.709], [8.599, 6.228, 10.13], [4.444, 4.917, 12.041], [4.24, 7.16, 10.06], [5.818, 1.536, 5.358], [7.659, 10.104, 5.243], [1.819, 3.884, 7.96], [4.148, 8.184, 5.908], [5.887, 1.155, 8.559], [1.2, 8.951, 5.967], [4.926, 4.071, 5.805], [9.696, 1.158, 8.299], [5.078, 9.391, 5.318], [10.443, 4.317, 9.87], [6.062, 4.998, 11.886], [1.77, 10.483, 5.979], [5.759, 2.565, 7.768], [1.305, 9.851, 17.575], [4.205, 3.044, 22.915], [0.205, 10.048, 21.327], [6.694, 4.786, 19.684], [-0.12, 9.763, 14.553], [5.504, 9.959, 19.151], [6.871, 8.294, 21.812], [10.269, 4.47, 14.711], [4.208, 6.542, 22.914], [3.062, 1.294, 23.337], [5.005, 5.856, 14.902], [5.504, 8.292, 23.285], [2.078, 1.137, 15.953], [0.207, 6.546, 21.327], [5.455, 10.046, 21.328], [1.355, 4.716, 19.684], [0.252, 4.794, 23.282], [7.981, 3.044, 21.524], [7.983, 6.544, 21.522], [2.548, 4.584, 17.973], [3.777, 10.385, 18.309], [3.196, 8.423, 16.159], [2.882, 4.44, 16.007], [5.572, 6.524, 19.258], [1.524, 2.16, 13.451], [8.963, 3.262, 17.632], [8.311, 4.794, 23.335], [8.011, 4.996, 17.398], [5.452, 3.045, 21.328], [3.063, 8.295, 23.336], [8.996, 7.568, 13.888], [1.765, 6.517, 17.85], [0.202, 3.043, 21.324], [9.457, 3.043, 22.911], [3.061, 4.795, 23.34], [1.132, 3.056, 17.657], [5.503, 4.793, 23.284], [9.459, 10.043, 22.915], [6.27, 1.351, 19.533], [9.456, 6.543, 22.912], [0.255, 1.295, 23.284], [0.07, 6.542, 19.156], [1.62, 4.794, 21.811], [2.733, 10.045, 21.525], [2.377, 1.252, 17.88], [5.455, 6.544, 21.327], [9.37, 8.25, 19.487], [6.775, 8.313, 19.684], [1.356, 1.201, 19.645], [8.313, 1.296, 23.339], [4.207, 10.044, 22.914], [6.87, 1.294, 21.813], [9.072, 4.526, 12.127], [10.439, 10.019, 19.171], [8.046, 8.269, 17.956], [3.694, 2.726, 18.302], [2.73, 3.045, 21.526], [2.734, 6.543, 21.525], [5.47, 3.209, 19.115], [5.503, 1.296, 23.286], [1.62, 1.293, 21.81], [1.694, 9.604, 15.206], [4.323, 8.082, 19.131], [7.982, 10.044, 21.531], [1.622, 8.294, 21.81], [6.699, 6.642, 17.632], [8.313, 8.291, 23.338], [0.254, 8.295, 23.283], [6.869, 4.794, 21.81], [9.36, 4.955, 19.33], [2.692, 8.398, 18.057], [10.272, 3.12, 19.209], [4.202, 1.96, 14.116], [1.088, 2.991, 15.293], [6.759, 1.719, 15.138], [3.069, 6.446, 14.909], [6.111, 8.472, 15.022], [9.288, 6.674, 17.44], [6.327, 3.475, 17.352], [5.801, 10.312, 14.166], [6.65, 9.847, 17.553], [8.187, 1.266, 16.951], [6.477, 3.854, 13.043], [9.251, 9.78, 17.444], [9.354, 1.254, 19.159], [8.677, 3.014, 13.606], [5.306, 3.694, 15.082], [1.388, 8.344, 19.703], [1.392, 7.575, 14.638], [7.564, 4.942, 15.442], [2.93, 10.291, 13.785], [0.182, 6.186, 13.617], [6.985, 6.755, 14.316], [9.618, 1.901, 15.433]]}, "run_times": ["melt and quench of 2 cells with the learned potential PET-MAD, 64 runs (166 atoms): 2,127 to 7,478 s each on 4 vCPUs (AMD EPYC, Intel Xeon).", "r²SCAN relaxation, 128 runs (166 atoms): 109 to 1,569 s each on 16 vCPUs (AMD EPYC, Intel Xeon).", "HSE06 single point, 4 runs (166 atoms): 486 to 1,029 s each on 16 vCPUs (AMD EPYC, Intel Xeon)."]}